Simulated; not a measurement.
{"material": "amorphous SiO₂/largely crystalline HfO₂ with an oxide layer of 50% Pb and 50% Sr", "family": "dipole layers between amorphous silica and largely crystalline hafnia", "design": {"dopant": "Sr", "codopant": "Pb", "share": 50}, "added_cations_1e14_per_cm2": {"Pb": 3.63, "Sr": 3.63}, "method": "Learned potentials made this structure. NEP89 quenched the two films, and PET-MAD relaxed them, and then, with every mass set to 25 u, melted the middle of the stack at 5000 K, held it at 3200 K for 4.5 ps, cooled it to 1400 K in 9 ps and then to 100 K, and relaxed it. r²SCAN at 500 eV (PAW, Γ point, dipole correction) then relaxed it for up to 12 steps, towards 0.12 eV/Å. Atoms tagged 0 stayed where the potentials put them, and those tagged 2 moved as one body. The undoped stacks' and crystalline oxides' values were calculated beforehand in the DFT code, with the same PAW files. A threshold shift is the vacuum step of a blank, which is the same stack with a layer of HfO₂, less this stack's.", "check_against_measurements": "This method missed its check: for six elements, differences between mean shifts were 0.32 V off, where 0.25 was allowed and predicting no change gives 0.44. That supports a large change's direction, and not its size. The other quantities are unchecked. No measured shift was compared for Pb. Measured with Sr alone, in other stacks: the most negative of five caps of unknown dose (Kirsch et al., Applied Physics Letters, 2008), whose shifts were 0.25 to 0.6 V in size (Sivasubramani et al., VLSI Symposium 2007).", "limits": "There is no silicon channel, gate metal or fixed charge, and the layer was put at the interface by hand. The potentials have no explicit long-range electrostatics. PET-MAD's energies favour large dipoles more than r²SCAN's do, so it probably exaggerates differences between layers. The slab's free faces can set its gap. The melt's height is fixed by an assumed volume for each oxide, which the added thickness mostly repeats.", "note": "This is one small glass. Its step scatters from glass to glass by 0.6 to 1.2 V, depending on the layer, so only the mean of many is a prediction. A state's shares are as the DFT code divides it among the atoms, and another division would give other shares.", "zero_of_the_shifts": "The blank only adds HfO₂ to HfO₂, which should shift nothing, yet its vacuum step lies 0.26 ± 0.05 V from that of the stack with no layer, for an unknown cause. So the zero of these shifts is unsure by about that much, and those from the blank were mostly more negative than the measured ones.", "threshold_shift_of_all_cells_V": {"mean": -1.064, "standard_error": 0.081, "cells": 126, "mean_from_the_stack_with_no_layer": -0.791}, "r2SCAN": {"vacuum_step_hafnia_less_silica_eV": -0.786, "slab_gap_eV": 3.751, "highest_filled_state_shares": {"O": 0.94, "Si": 0.02, "Hf": 0.0, "Pb": 0.03, "Sr": 0.0}, "lowest_empty_state_shares": {"O": 0.42, "Si": 0.05, "Hf": 0.07, "Pb": 0.43, "Sr": 0.04}, "threshold_shift_V": -1.005, "largest_force_left_eV_per_angstrom": 0.379, "dopants": {"Pb": {"effective_coordination_number": 3.29, "oxygen_bond_angstrom": 2.312, "share_of_its_oxygens_on_Si": 0.69, "share_of_its_oxygens_on_Hf": 0.38}, "Sr": {"effective_coordination_number": 4.78, "oxygen_bond_angstrom": 2.511, "share_of_its_oxygens_on_Si": 0.83, "share_of_its_oxygens_on_Hf": 0.22}}, "Si_O_Si_bridges": 39, "oxygens_on_one_Si": 17, "O_O_bonds": 0}, "structure_from_the_learned_potentials": {"cell_angstrom": [10.5, 10.5, 29.0], "elements": "O O Si O Si O Si O O O O Si O Si O O Si O O O O O O Si O O O O Si O O O Si Si Si O O Si O O Si O Si O O Si Si O O Si O Si Si O Si Si O O O O O O O O O O O Si O O Si Si Hf O O Hf O Hf Hf O O O O O O Hf O Hf O O O O O Hf Hf O Hf Hf O O Hf Hf O O Hf Hf Hf O O Hf O Hf O O O O O O Hf Hf O O O Hf O Hf O O O O O O O O O O O O Hf O O O Hf Hf O Pb Sr Sr Sr O Pb Pb O O Pb O O Sr O O", "tags": "1110001100010010101011111100111101111010010011000101000010111001101101012222221122122222112122221221112112112121112222121212112111211111211211211111111111111111", "positions_angstrom": [[7.279, 2.734, 10.163], [3.476, 5.574, 10.062], [1.626, 8.048, 10.903], [10.055, 2.446, 8.876], [4.059, 4.326, 5.926], [10.076, 6.903, 7.717], [3.421, 5.946, 11.659], [8.084, 3.336, 12.716], [9.13, 8.247, 5.839], [6.52, 6.773, 7.681], [8.006, 0.011, 5.771], [9.163, 8.911, 13.808], [5.602, 4.932, 5.86], [1.937, 6.441, 5.618], [1.435, 7.215, 9.567], [5.473, 0.71, 6.508], [9.355, 4.355, 12.382], [7.048, 4.171, 7.913], [10.216, 4.783, 13.687], [9.766, 10.467, 7.624], [8.879, 0.172, 10.012], [5.521, 8.168, 9.757], [1.466, 1.761, 10.544], [4.069, 1.728, 9.117], [5.354, 2.341, 8.264], [0.224, 8.883, 10.919], [3.003, 5.303, 5.08], [2.064, 6.485, 7.243], [0.34, 0.813, 15.033], [7.384, 1.799, 16.163], [1.394, 4.158, 9.124], [4.582, 7.078, 11.88], [3.913, 1.186, 6.352], [9.102, 9.129, 10.659], [6.772, 2.818, 8.694], [8.57, 9.221, 12.192], [2.999, 8.952, 10.896], [9.46, 9.825, 6.134], [8.573, 5.653, 11.736], [7.665, 1.368, 7.965], [1.809, 9.397, 5.875], [8.189, 8.12, 9.687], [6.841, 5.403, 6.857], [6.835, 9.361, 7.884], [1.654, 1.267, 14.215], [0.628, 2.991, 10.036], [6.793, 7.977, 8.739], [0.389, 10.054, 5.35], [3.007, 0.001, 5.643], [5.858, 1.514, 15.588], [3.948, 2.685, 5.634], [2.985, 4.418, 8.985], [1.074, 7.456, 8.078], [0.328, 6.162, 5.313], [9.141, 1.09, 8.64], [9.542, 6.713, 6.191], [3.63, 3.149, 9.752], [3.537, 4.511, 7.406], [4.541, 0.748, 10.245], [5.27, 9.545, 12.198], [10.342, 3.729, 11.239], [3.166, 1.264, 7.798], [1.465, 8.93, 7.438], [3.517, 4.915, 12.877], [10.254, 7.726, 14.003], [2.218, 7.992, 5.113], [4.953, 2.882, 15.6], [8.803, 2.446, 16.625], [8.254, 5.712, 6.078], [1.992, 6.836, 11.947], [6.946, 0.243, 7.014], [4.666, 8.552, 11.124], [9.751, 8.877, 23.483], [2.747, 2.38, 21.914], [7.996, 4.784, 23.91], [7.999, 0.969, 22.394], [9.745, 2.382, 21.911], [4.498, 0.969, 22.398], [4.468, 5.35, 18.31], [0.925, 1.251, 20.091], [2.747, 7.627, 21.898], [0.999, 10.021, 23.915], [9.713, 9.456, 18.324], [8.002, 10.026, 23.915], [9.749, 5.1, 22.095], [6.249, 8.878, 23.487], [6.247, 10.354, 22.105], [1.0, 6.215, 22.378], [8.046, 3.748, 19.893], [8.147, 1.139, 20.325], [4.495, 10.025, 23.92], [4.559, 9.073, 20.008], [9.754, 7.628, 21.895], [2.749, 3.633, 23.496], [6.248, 3.636, 23.491], [7.996, 2.34, 23.867], [2.69, 2.731, 19.713], [9.747, 3.634, 23.493], [9.75, 10.354, 22.099], [6.296, 1.302, 18.552], [4.591, 0.049, 18.502], [7.849, 5.272, 18.531], [4.5, 2.338, 23.871], [4.53, 6.518, 20.154], [6.238, 7.875, 19.765], [0.999, 0.968, 22.393], [9.682, 2.548, 19.857], [1.002, 6.492, 20.213], [0.999, 7.579, 23.853], [9.774, 7.878, 19.78], [0.999, 4.778, 23.911], [1.104, 5.476, 18.281], [4.38, 1.307, 20.215], [6.133, 4.103, 18.235], [6.249, 5.101, 22.09], [8.002, 7.585, 23.849], [6.244, 2.38, 21.911], [2.75, 5.098, 22.097], [2.81, 7.957, 19.79], [7.999, 6.218, 22.376], [4.268, 5.625, 16.252], [4.5, 4.782, 23.911], [7.93, 6.445, 20.259], [2.748, 8.876, 23.485], [1.037, 8.987, 19.94], [7.932, 10.427, 18.706], [0.994, 2.335, 23.868], [2.74, 6.678, 18.253], [2.846, 9.388, 18.208], [8.715, 3.994, 17.079], [6.251, 7.631, 21.897], [7.99, 8.963, 20.103], [2.751, 4.116, 18.117], [2.794, 1.435, 18.159], [4.973, 0.398, 16.417], [0.85, 0.191, 16.446], [4.502, 7.584, 23.849], [7.841, 8.619, 14.646], [6.1, 2.781, 19.819], [2.749, 10.352, 22.102], [0.709, 3.78, 19.476], [6.31, 9.306, 18.203], [4.499, 6.217, 22.376], [1.124, 10.411, 18.399], [9.255, 1.621, 18.02], [5.424, 4.844, 14.698], [5.617, 9.102, 14.637], [7.078, 0.983, 12.008], [2.898, 0.913, 12.094], [0.707, 5.526, 16.356], [9.196, 6.045, 15.286], [2.65, 2.621, 16.098], [9.852, 10.366, 14.15], [6.314, 6.588, 18.181], [6.696, 4.66, 11.5], [5.991, 0.937, 14.1], [9.64, 6.411, 18.341], [1.716, 6.04, 14.296], [9.942, 2.139, 15.516], [4.369, 3.848, 19.976]]}, "structure_after_r2SCAN": {"cell_angstrom": [10.5, 10.5, 29.0], "elements": "O O Si O Si O Si O O O O Si O Si O O Si O O O O O O Si O O O O Si O O O Si Si Si O O Si O O Si O Si O O Si Si O O Si O Si Si O Si Si O O O O O O O O O O O Si O O Si Si Hf O O Hf O Hf Hf O O O O O O Hf O Hf O O O O O Hf Hf O Hf Hf O O Hf Hf O O Hf Hf Hf O O Hf O Hf O O O O O O Hf Hf O O O Hf O Hf O O O O O O O O O O O O Hf O O O Hf Hf O Pb Sr Sr Sr O Pb Pb O O Pb O O Sr O O", "tags": "1110001100010010101011111100111101111010010011000101000010111001101101012222221122122222112122221221112112112121112222121212112111211111211211211111111111111111", "positions_angstrom": [[7.266, 2.748, 10.151], [3.312, 5.669, 10.016], [1.539, 8.151, 10.873], [10.055, 2.446, 8.876], [4.059, 4.326, 5.926], [10.076, 6.903, 7.717], [3.219, 5.991, 11.616], [8.283, 3.657, 12.585], [9.13, 8.247, 5.839], [6.52, 6.773, 7.681], [8.006, 0.011, 5.771], [8.8, 9.236, 13.581], [5.602, 4.932, 5.86], [1.937, 6.441, 5.618], [1.323, 7.263, 9.587], [5.473, 0.71, 6.508], [9.656, 4.43, 12.047], [7.048, 4.171, 7.913], [10.441, 5.107, 13.293], [9.766, 10.467, 7.624], [8.827, 0.18, 9.982], [5.548, 8.174, 9.806], [1.77, 1.638, 10.163], [3.996, 1.76, 9.156], [5.325, 2.314, 8.27], [0.142, 8.988, 10.932], [3.003, 5.303, 5.08], [2.064, 6.485, 7.243], [-0.327, 1.21, 14.48], [6.608, 2.083, 15.466], [1.432, 4.093, 8.987], [4.45, 7.038, 11.862], [3.913, 1.186, 6.352], [9.024, 9.127, 10.577], [6.733, 2.814, 8.687], [8.242, 9.08, 11.982], [2.957, 8.979, 10.822], [9.46, 9.825, 6.134], [9.009, 5.572, 11.065], [7.665, 1.368, 7.965], [1.809, 9.397, 5.875], [8.226, 8.088, 9.568], [6.841, 5.403, 6.857], [6.835, 9.361, 7.884], [1.077, 1.709, 13.851], [0.802, 2.858, 9.881], [6.793, 7.977, 8.739], [0.389, 10.054, 5.35], [3.007, 0.001, 5.643], [5.001, 1.891, 14.972], [3.948, 2.685, 5.634], [3.002, 4.449, 8.962], [1.074, 7.456, 8.078], [0.328, 6.162, 5.313], [9.141, 1.09, 8.64], [9.542, 6.713, 6.191], [3.735, 3.259, 9.768], [3.537, 4.511, 7.406], [4.575, 0.798, 10.266], [5.116, 9.482, 12.273], [10.684, 3.451, 11.254], [3.166, 1.264, 7.798], [1.465, 8.93, 7.438], [3.248, 4.891, 12.764], [9.95, 8.156, 13.896], [2.218, 7.992, 5.113], [4.126, 3.246, 15.187], [7.99, 2.808, 15.959], [8.254, 5.712, 6.078], [1.874, 6.975, 11.959], [6.946, 0.243, 7.014], [4.597, 8.515, 11.135], [8.841, 9.334, 22.803], [1.838, 2.836, 21.234], [7.087, 5.24, 23.229], [7.09, 1.426, 21.714], [8.836, 2.838, 21.231], [3.589, 1.426, 21.717], [3.607, 5.77, 17.708], [0.028, 1.686, 19.448], [1.838, 8.084, 21.218], [0.09, 10.478, 23.235], [8.806, 9.9, 17.714], [7.093, 10.482, 23.235], [8.84, 5.557, 21.415], [5.34, 9.335, 22.807], [5.338, 10.811, 21.425], [0.091, 6.672, 21.697], [7.205, 4.21, 19.19], [7.197, 1.628, 19.64], [3.586, 10.482, 23.24], [3.697, 9.533, 19.294], [8.845, 8.084, 21.215], [1.84, 4.09, 22.816], [5.339, 4.093, 22.811], [7.087, 2.796, 23.186], [1.833, 3.129, 19.038], [8.838, 4.091, 22.813], [8.841, 10.811, 21.419], [5.393, 1.744, 17.838], [3.666, 0.512, 17.803], [7.001, 5.721, 17.836], [3.591, 2.794, 23.191], [3.648, 6.973, 19.473], [5.365, 8.321, 19.076], [0.09, 1.425, 21.713], [8.81, 2.978, 19.2], [0.11, 6.964, 19.568], [0.089, 8.036, 23.173], [8.874, 8.332, 19.1], [0.09, 5.234, 23.231], [0.247, 5.876, 17.761], [3.484, 1.74, 19.522], [5.28, 4.56, 17.572], [5.34, 5.558, 21.409], [7.092, 8.042, 23.168], [5.335, 2.837, 21.23], [1.841, 5.555, 21.417], [1.935, 8.418, 19.105], [7.09, 6.675, 21.695], [3.516, 6.106, 15.65], [3.591, 5.239, 23.231], [7.032, 6.9, 19.564], [1.839, 9.333, 22.805], [0.16, 9.429, 19.258], [7.044, 10.869, 18.038], [0.085, 2.791, 23.188], [1.854, 7.129, 17.565], [1.969, 9.813, 17.526], [7.818, 4.371, 16.352], [5.341, 8.088, 21.216], [7.069, 9.432, 19.45], [1.907, 4.568, 17.534], [1.868, 1.866, 17.461], [4.173, 0.695, 15.733], [-0.056, 0.368, 15.806], [3.593, 8.041, 23.168], [7.52, 9.143, 14.514], [5.27, 3.207, 19.136], [1.839, 10.809, 21.422], [-0.155, 4.206, 18.896], [5.453, 9.721, 17.462], [3.59, 6.674, 21.696], [0.245, 10.856, 17.742], [8.42, 2.029, 17.378], [4.952, 5.115, 14.371], [5.299, 9.155, 14.794], [6.764, 0.936, 11.865], [2.941, 0.978, 12.104], [-0.041, 5.722, 15.847], [8.78, 6.109, 14.475], [1.706, 3.446, 15.197], [9.311, 10.812, 13.425], [5.477, 7.053, 17.468], [6.983, 4.851, 11.248], [5.092, 1.471, 13.434], [8.789, 6.824, 17.677], [1.457, 6.851, 14.404], [9.244, 2.512, 14.972], [3.538, 4.265, 19.33]]}, "run_times": ["melt and quench of 2 cells with the learned potential PET-MAD, 64 runs (160 atoms): 3,573 to 6,079 s each on 4 vCPUs (AMD EPYC, Intel Xeon).", "r²SCAN relaxation, 128 runs (160 atoms): 104 to 586 s each on 16 vCPUs (AMD EPYC, Intel Xeon).", "HSE06 single point, 4 runs (160 atoms): 405 to 635 s each on 16 vCPUs (AMD EPYC)."]}